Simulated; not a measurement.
{"formula": "Rh2Pt4Sb", "space_group": "C2/m", "property": "relaxed structure and formation energy", "method": {"name": "r²SCAN", "program": "our DFT code", "known_error": "On alloys and other crystals with few anions or none in our tests, it missed measured formation enthalpies by 0.05 eV per atom and volumes by 1.5% on average. Its competing phases and elements may have used any of our builds. Put on one zero, their energies agreed within 0.13 meV per atom in nine of ten, but about one magnetic run in fifty ended in another state."}, "notes": ["A learned potential took the relaxation's first steps, and DFT finished it. No distortion of lower symmetry was looked for, except any that an order of spins or orbitals brings, so the crystal may be unstable against one.", "The values with spin–orbit coupling rest on a further run, with no atom moved. All the others leave it out. In our tests on six compounds, our DFT code and VASP differed by 0.01 eV per atom on average in the coupling's effect on the formation energy.", "The hull is built from a list of measured and predicted phases of these elements, in the same method. Most of those were relaxed by a learned potential and then loosely by DFT, which in a few left the potential's cell as it was.", "In our tests the cohesive energies of 22 transition metals missed by 0.4 eV per atom on average, and a compound carries its elements' errors in proportion.", "The states at the Fermi level are averaged over about 0.1 eV.", "A label such as Pt1 counts that element's sites, in the structure's order.", "The formation energy is relative to fcc Rh, fcc Pt and rhombohedral Sb.", "Our list of phases has no other structure of this formula, so none was compared."], "values": {"formation_energy_eV_per_atom": -0.127, "energy_above_hull_meV_per_atom": 45, "cohesive_energy_eV_per_atom": 5.29, "band_gap_eV": 0.0, "states_at_fermi_level_per_eV_per_atom": 1.03, "unenhanced_sommerfeld_coefficient_mJ_per_K2_per_mol_of_atoms": 2.43, "density_g_per_cm3": 16.99, "volume_Å3_per_atom": 15.47, "magnetic_order": "none", "formation_energy_with_spin_orbit_eV_per_atom": -0.114, "band_gap_with_spin_orbit_eV": 0.0, "states_at_fermi_level_with_spin_orbit_per_eV_per_atom": 0.99, "dimensions_of_bonding": 3, "is_polar": false, "nearest_neighbours_Å": {"Pt–Pt": 2.72, "Rh–Sb": 2.74}, "neighbours": {"Rh": "3 Sb (2 at 2.74 and 1 at 2.78 Å), 7 Pt at 2.79 to 2.88 Å and 2 Rh at 2.79 Å [cuboctahedron]", "Pt1": "8 Pt at 2.72 to 2.83 Å, 1 Sb at 2.80 Å and 3 Rh (2 at 2.84 and 1 at 2.88 Å) [cuboctahedron]", "Pt2": "6 Pt at 2.72 to 2.83 Å, 4 Rh (2 at 2.79 and 2 at 2.81 Å) and 2 Sb at 2.86 Å [cuboctahedron]", "Sb": "6 Rh (4 at 2.74 and 2 at 2.78 Å) and 6 Pt (2 at 2.80 and 4 at 2.86 Å) [cuboctahedron]"}, "shortest_distances_of_other_pairs_Å": {"Sb–Sb": 3.97}, "lowest_mixture_of_other_formulas": [{"formula": "RhPt3", "space_group": "I4/mmm", "share_of_atoms": 0.592, "formation_energy_eV_per_atom": -0.025, "structure_is_from": "the Materials Project"}, {"formula": "Rh3Sb2", "space_group": "Cmcm", "share_of_atoms": 0.23, "formation_energy_eV_per_atom": -0.449, "structure_is_from": "our own calculations"}, {"formula": "Pt5Sb2", "space_group": "Cmcm", "share_of_atoms": 0.179, "formation_energy_eV_per_atom": -0.302, "structure_is_by_analogy": true}], "energy_above_that_mixture_meV_per_atom": 45}, "structure": {"cell": {"a": 8.646, "b": 3.974, "c": 6.391, "beta": 99.61}, "sites": [["Rh", "4i", 0.2893, 0, 0.8648], ["Pt", "4i", 0.1452, 0, 0.4254], ["Pt", "4i", 0.4285, 0, 0.2921], ["Sb", "2a", 0, 0, 0]], "relaxed_in": "r²SCAN", "before_relaxation": {"source": "a calculated one from the Alexandria database", "space_group": "C2/m", "cell": {"a": 8.729, "b": 3.999, "c": 6.458, "beta": 99.74}, "sites": [["Rh", "4i", 0.2907, 0, 0.8644], ["Pt", "4i", 0.1447, 0, 0.4261], ["Pt", "4i", 0.4274, 0, 0.2925], ["Sb", "2a", 0, 0, 0]]}}, "notes_on_the_results": {"notes": ["No lower state came from starting with parallel or opposed spins."]}, "run_times": {"relaxation_and_ground_state": ["The learned potential PET-MAD, first guess at the structure, which DFT may not use (7 atoms): 19 s on 4 vCPUs (AMD EPYC).", "Our DFT code, r²SCAN single point, 15 runs (7 atoms): from 10 s (320 k-points, light settings) to 29 s (300 k-points, spin-polarised, light settings) on 4 vCPUs (AMD EPYC), summing to 4.8 min.", "Our DFT code, r²SCAN single point, 4 runs (14 atoms, spin-polarised, light settings): from 14 s (160 k-points) to 23 s (180 k-points) on 16 vCPUs (AMD EPYC), summing to 70 s.", "Our DFT code, r²SCAN relaxation (7 atoms, 400 k-points, 6 steps): 12 s on 16 vCPUs (AMD EPYC).", "Our DFT code, r²SCAN single point with band energies (7 atoms, 450 k-points, bands at 516 k-points): 13 s on 16 vCPUs (AMD EPYC).", "Our DFT code, r²SCAN single point with density of states (7 atoms, 192 k-points, 1,536-point k-mesh for the density of states): 7 s on 16 vCPUs (AMD EPYC).", "Our DFT code, r²SCAN+SOC single point with density of states (7 atoms, 192 k-points, 1,536-point k-mesh for the density of states): 29 s on 16 vCPUs (AMD EPYC).", "Together these used 55 vCPU-minutes."]}}